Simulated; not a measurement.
{"formula": "TaV2Ru3", "space_group": "P4/mmm", "property": "magnetic ground state among collinear orders", "method": {"name": "r²SCAN", "program": "dft", "known_error": "On metals of V to Ni other than oxides and halides in our tests, it told rightly whether a magnet has a net moment or is an antiferromagnet in 82 of 96, made strong magnets' net moments 14% too large on average, and gave moments to 13 of 22 that have no magnetic order. Its competing phases and elements may have used any of our builds. Put on one zero, their energies agreed within 0.13 meV per atom in nine of ten, but about one magnetic run in fifty ended in another state."}, "notes": ["The values leave out spin–orbit coupling."], "values": {"magnetic_order": "none", "kind_of_order_is_decided_in_this_method": true, "net_moment_μB_per_formula_unit": 0.0}, "structure": {"cell": {"a": 2.937, "c": 9.86}, "sites": [["Ta", "1a", 0, 0, 0], ["V", "2g", 0, 0, 0.3405], ["Ru", "1d", 0.5, 0.5, 0.5], ["Ru", "2h", 0.5, 0.5, 0.2004]], "relaxed_in": "r²SCAN", "starting_structure": "a calculated one from the Alexandria database"}, "ground_state": {"method": "r²SCAN", "program": "dft", "energy_above_hull_meV_per_atom": 47}, "notes_on_the_results": {"notes": ["No lower state came from starting with parallel or opposed spins. The first, coarse run had moments, which died in the relaxation."]}}